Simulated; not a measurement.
{"series": "on amorphous SiO₂ with 4.1 OH per nm²: WCl₅ loses one Cl after another, the first as it arrives from the gas", "what_changes": "the number of ligands already lost", "about": "These values are gathered from the members' own records, and the series may have further members that aren't given here. A pair of members is compared in the methods that have both. The methods disagree on it if two put it in opposite orders, each by more than any stated margin, and it's otherwise too close to tell if one is within that margin. Signs are counted likewise. A percentage is null where the mean size is within the margin. Agreement between methods doesn't show that they're right.", "quantities": [{"quantity": "the barrier from the lowest earlier minimum on the surface to the saddle, in eV", "methods_and_checks": ["Plane-wave PAW DFT on slabs in the DFT code, with no zero-point terms. A learned potential proposed the structures, r²SCAN+rVV10 converged them, and any other method is a single point on those. This sort of step missed our check against measurements. Against 4 measured apparent activation energies, of silanes with silica's OH and of water with Al–CH₃, with zero-point terms added, r²SCAN+rVV10 was off by 0.27 eV on average (31% of their mean size), and too low in 2. On the same structures the error was 0.26 eV (30%) in HSE06-D3(BJ), 0.28 eV (33%) in rev-vdW-DF2, 0.48 eV (56%) in RPBE. Of 5 differences over 0.3 eV between those cases, r²SCAN+rVV10 had the right sign in 3, and was off by 0.45 eV (55%) on average. One reference was measured in supercritical CO₂, and one is our slope through two measured rates. No barrier of a metal precursor, or on a nitride, was checked. As a rough test of energies, one molecule's ligand exchanges in r²SCAN+rVV10 released this share of a whole cycle's measured heat, which includes the film's condensation: 72% for Al₂O₃. RPBE has no dispersion term, so can put a state that dispersion binds, as it does a large adsorbed molecule, far too high. The methods' agreement is therefore also counted without it. A value “on a cluster” is a hybrid's on the slab, corrected to the named method on a cluster that is cut from it, and so isn't independent of that hybrid's."], "members": [{"member": "1", "note": "Its own record lists a doubt. Its first exchange was kept to paired silanols, and so may be at another site than that exchange's own record has. Its path starts with a bond already parted, so its barrier may be only a later part's. It lies at whichever site of one amorphous patch its own search chose, so a difference from another member can be that of their sites.", "r²SCAN+rVV10": 0.68, "HSE06-D3(BJ)": 0.71, "rev-vdW-DF2": 0.64, "RPBE": 0.58, "ωB97M-V on a cluster": 0.77}, {"member": "2", "note": "Its own record lists a doubt. Its step draws two distant sites together, and its energies may be far lower at a closer pair. Its first exchange was kept to paired silanols, and so may be at another site than that exchange's own record has. It lies at whichever site of one amorphous patch its own search chose, so a difference from another member can be that of their sites.", "r²SCAN+rVV10": 1.21, "HSE06-D3(BJ)": 1.32, "rev-vdW-DF2": 1.17, "RPBE": 1.38, "ωB97M-V on a cluster": 1.34}], "agreement": {"margin": 0.03, "all methods but RPBE and ωB97M-V on a cluster": {"on_each_member's_sign": {"agree": 2, "disagree": 0}, "on_each_pair's_order": {"agree": 1, "disagree": 0}}, "all methods": {"on_each_member's_sign": {"agree": 2, "disagree": 0}, "on_each_pair's_order": {"agree": 1, "disagree": 0}}, "HSE06-D3(BJ) against r²SCAN+rVV10": {"on_each_member's_sign": {"agree": 2, "disagree": 0}, "on_each_pair's_order": {"agree": 1, "disagree": 0}, "mean_difference": 0.07, "mean_absolute_difference_as_percent_of_the_mean_size": 7.4, "mean_absolute_difference_in_changes_between_members_as_percent_of_their_mean_size": 15.1}, "rev-vdW-DF2 against r²SCAN+rVV10": {"on_each_member's_sign": {"agree": 2, "disagree": 0}, "on_each_pair's_order": {"agree": 1, "disagree": 0}, "mean_difference": -0.04, "mean_absolute_difference_as_percent_of_the_mean_size": 4.2, "mean_absolute_difference_in_changes_between_members_as_percent_of_their_mean_size": 0.0}, "RPBE against r²SCAN+rVV10": {"on_each_member's_sign": {"agree": 2, "disagree": 0}, "on_each_pair's_order": {"agree": 1, "disagree": 0}, "mean_difference": 0.035, "mean_absolute_difference_as_percent_of_the_mean_size": 14.3, "mean_absolute_difference_in_changes_between_members_as_percent_of_their_mean_size": 50.9}, "ωB97M-V on a cluster against r²SCAN+rVV10": {"on_each_member's_sign": {"agree": 2, "disagree": 0}, "on_each_pair's_order": {"agree": 1, "disagree": 0}, "mean_difference": 0.11, "mean_absolute_difference_as_percent_of_the_mean_size": 11.6, "mean_absolute_difference_in_changes_between_members_as_percent_of_their_mean_size": 7.5}}}, {"quantity": "the largest rise on the whole way from the reactants to the products, any desorption included, in eV", "methods_and_checks": ["Plane-wave PAW DFT on slabs in the DFT code, with no zero-point terms. A learned potential proposed the structures, r²SCAN+rVV10 converged them, and any other method is a single point on those. This sort of step missed our check against measurements. Against 4 measured apparent activation energies, of silanes with silica's OH and of water with Al–CH₃, with zero-point terms added, r²SCAN+rVV10 was off by 0.27 eV on average (31% of their mean size), and too low in 2. On the same structures the error was 0.26 eV (30%) in HSE06-D3(BJ), 0.28 eV (33%) in rev-vdW-DF2, 0.48 eV (56%) in RPBE. Of 5 differences over 0.3 eV between those cases, r²SCAN+rVV10 had the right sign in 3, and was off by 0.45 eV (55%) on average. One reference was measured in supercritical CO₂, and one is our slope through two measured rates. No barrier of a metal precursor, or on a nitride, was checked. As a rough test of energies, one molecule's ligand exchanges in r²SCAN+rVV10 released this share of a whole cycle's measured heat, which includes the film's condensation: 72% for Al₂O₃. RPBE has no dispersion term, so can put a state that dispersion binds, as it does a large adsorbed molecule, far too high. The methods' agreement is therefore also counted without it. A value “on a cluster” is a hybrid's on the slab, corrected to the named method on a cluster that is cut from it, and so isn't independent of that hybrid's."], "members": [{"member": "1", "note": "Its own record lists a doubt. Its first exchange was kept to paired silanols, and so may be at another site than that exchange's own record has. Its path starts with a bond already parted, so its barrier may be only a later part's. It lies at whichever site of one amorphous patch its own search chose, so a difference from another member can be that of their sites.", "r²SCAN+rVV10": 1.07, "HSE06-D3(BJ)": 0.97, "rev-vdW-DF2": 0.98, "RPBE": 0.58, "ωB97M-V on a cluster": 0.97}, {"member": "2", "note": "Its own record lists a doubt. Its step draws two distant sites together, and its energies may be far lower at a closer pair. Its first exchange was kept to paired silanols, and so may be at another site than that exchange's own record has. It lies at whichever site of one amorphous patch its own search chose, so a difference from another member can be that of their sites.", "r²SCAN+rVV10": 1.21, "HSE06-D3(BJ)": 1.32, "rev-vdW-DF2": 1.17, "RPBE": 1.38, "ωB97M-V on a cluster": 1.34}], "agreement": {"margin": 0.03, "all methods but RPBE and ωB97M-V on a cluster": {"on_each_member's_sign": {"agree": 2, "disagree": 0}, "on_each_pair's_order": {"agree": 1, "disagree": 0}}, "all methods": {"on_each_member's_sign": {"agree": 2, "disagree": 0}, "on_each_pair's_order": {"agree": 1, "disagree": 0}}, "HSE06-D3(BJ) against r²SCAN+rVV10": {"on_each_member's_sign": {"agree": 2, "disagree": 0}, "on_each_pair's_order": {"agree": 1, "disagree": 0}, "mean_difference": 0.005, "mean_absolute_difference_as_percent_of_the_mean_size": 9.2, "mean_absolute_difference_in_changes_between_members_as_percent_of_their_mean_size": 150.0}, "rev-vdW-DF2 against r²SCAN+rVV10": {"on_each_member's_sign": {"agree": 2, "disagree": 0}, "on_each_pair's_order": {"agree": 1, "disagree": 0}, "mean_difference": -0.065, "mean_absolute_difference_as_percent_of_the_mean_size": 5.7, "mean_absolute_difference_in_changes_between_members_as_percent_of_their_mean_size": 35.7}, "RPBE against r²SCAN+rVV10": {"on_each_member's_sign": {"agree": 2, "disagree": 0}, "on_each_pair's_order": {"agree": 1, "disagree": 0}, "mean_difference": -0.16, "mean_absolute_difference_as_percent_of_the_mean_size": 28.9, "mean_absolute_difference_in_changes_between_members_as_percent_of_their_mean_size": 471.4}, "ωB97M-V on a cluster against r²SCAN+rVV10": {"on_each_member's_sign": {"agree": 2, "disagree": 0}, "on_each_pair's_order": {"agree": 1, "disagree": 0}, "mean_difference": 0.015, "mean_absolute_difference_as_percent_of_the_mean_size": 10.1, "mean_absolute_difference_in_changes_between_members_as_percent_of_their_mean_size": 164.3}}}, {"quantity": "the reaction energy, in eV", "methods_and_checks": ["Plane-wave PAW DFT on slabs in the DFT code, with no zero-point terms. A learned potential proposed the structures, r²SCAN+rVV10 converged them, and any other method is a single point on those. This sort of step missed our check against measurements. Against 4 measured apparent activation energies, of silanes with silica's OH and of water with Al–CH₃, with zero-point terms added, r²SCAN+rVV10 was off by 0.27 eV on average (31% of their mean size), and too low in 2. On the same structures the error was 0.26 eV (30%) in HSE06-D3(BJ), 0.28 eV (33%) in rev-vdW-DF2, 0.48 eV (56%) in RPBE. Of 5 differences over 0.3 eV between those cases, r²SCAN+rVV10 had the right sign in 3, and was off by 0.45 eV (55%) on average. One reference was measured in supercritical CO₂, and one is our slope through two measured rates. No barrier of a metal precursor, or on a nitride, was checked. As a rough test of energies, one molecule's ligand exchanges in r²SCAN+rVV10 released this share of a whole cycle's measured heat, which includes the film's condensation: 72% for Al₂O₃. RPBE has no dispersion term, so can put a state that dispersion binds, as it does a large adsorbed molecule, far too high. The methods' agreement is therefore also counted without it. A value “on a cluster” is a hybrid's on the slab, corrected to the named method on a cluster that is cut from it, and so isn't independent of that hybrid's."], "members": [{"member": "1", "note": "Its own record lists a doubt. Its first exchange was kept to paired silanols, and so may be at another site than that exchange's own record has. Its path starts with a bond already parted, so its barrier may be only a later part's. It lies at whichever site of one amorphous patch its own search chose, so a difference from another member can be that of their sites.", "r²SCAN+rVV10": 0.93, "HSE06-D3(BJ)": 0.9, "rev-vdW-DF2": 0.82, "RPBE": 0.32}, {"member": "2", "note": "Its own record lists a doubt. Its step draws two distant sites together, and its energies may be far lower at a closer pair. Its first exchange was kept to paired silanols, and so may be at another site than that exchange's own record has. It lies at whichever site of one amorphous patch its own search chose, so a difference from another member can be that of their sites.", "r²SCAN+rVV10": 1.03, "HSE06-D3(BJ)": 1.02, "rev-vdW-DF2": 0.89, "RPBE": 0.76}], "agreement": {"margin": 0.03, "all methods but RPBE": {"on_each_member's_sign": {"agree": 2, "disagree": 0}, "on_each_pair's_order": {"agree": 1, "disagree": 0}}, "all methods": {"on_each_member's_sign": {"agree": 2, "disagree": 0}, "on_each_pair's_order": {"agree": 1, "disagree": 0}}, "HSE06-D3(BJ) against r²SCAN+rVV10": {"on_each_member's_sign": {"agree": 2, "disagree": 0}, "on_each_pair's_order": {"agree": 1, "disagree": 0}, "mean_difference": -0.02, "mean_absolute_difference_as_percent_of_the_mean_size": 2.0, "mean_absolute_difference_in_changes_between_members_as_percent_of_their_mean_size": 20.0}, "rev-vdW-DF2 against r²SCAN+rVV10": {"on_each_member's_sign": {"agree": 2, "disagree": 0}, "on_each_pair's_order": {"agree": 1, "disagree": 0}, "mean_difference": -0.125, "mean_absolute_difference_as_percent_of_the_mean_size": 12.8, "mean_absolute_difference_in_changes_between_members_as_percent_of_their_mean_size": 30.0}, "RPBE against r²SCAN+rVV10": {"on_each_member's_sign": {"agree": 2, "disagree": 0}, "on_each_pair's_order": {"agree": 1, "disagree": 0}, "mean_difference": -0.44, "mean_absolute_difference_as_percent_of_the_mean_size": 44.9, "mean_absolute_difference_in_changes_between_members_as_percent_of_their_mean_size": 340.0}}}]}